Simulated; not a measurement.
{"formula": "GaSnSe3", "space_group": "Cmc2_1", "property": "electric field gradients and quadrupole couplings", "method": {"name": "r²SCAN+rVV10", "program": "dft", "known_error": "In our tests on 74 crystals, 83 quadrupole couplings of various elements lay typically 10% from the measured ones, and within 25% four times in five, though small ones can be far off."}, "notes": ["The gradients are for atoms at rest. Vzz is the tensor's principal value of largest size. A coupling is the size of eQVzz/h, for the isotope's tabulated quadrupole moment Q (Stone, IAEA, INDC(NDS)-0833, 2021). A site's number counts its element's sites in the structure's order.", "Spin–orbit coupling is left out, which can move the gradients at and beside Sn. In our tests it moved some heavy elements' by next to nothing, and Bi's in Bi₂Se₃ by over half."], "caution": "Some of these results are doubtful; see the notes after them.", "values": {"sites": {"Ga": {"Vzz_1e21_V_per_m2": -2.98, "asymmetry": 0.77, "Vzz_axis": "at 13° to its shortest bond (to Se)", "isotope": "69Ga", "quadrupole_coupling_size_MHz": 12.3, "highest_NQR_line_MHz": 6.74}, "Sn": {"Vzz_1e21_V_per_m2": 1.63, "asymmetry": 0.07}, "Se1": {"Vzz_1e21_V_per_m2": 14.3, "asymmetry": 0.32}, "Se2": {"Vzz_1e21_V_per_m2": -18.3, "asymmetry": 0.48}, "Se3": {"Vzz_1e21_V_per_m2": 9.88, "asymmetry": 0.78}}}, "structure": {"cell": {"a": 3.882, "b": 20.573, "c": 6.619}, "sites": [["Ga", "4a", 0, 0.1198, 0], ["Sn", "4a", 0, 0.3365, 0.0608], ["Se", "4a", 0, 0.0956, 0.352], ["Se", "4a", 0, 0.2239, 0.8227], ["Se", "4a", 0, 0.4362, 0.3524]], "relaxed_in": "r²SCAN+rVV10", "starting_structure": "a calculated one from the Alexandria database"}, "ground_state": {"method": "r²SCAN+rVV10", "program": "dft", "energy_above_hull_meV_per_atom": 66, "magnetic_order": "none"}, "notes_on_the_results": {"notes": ["By Löwdin's projections, Ga's p orbital along the axis of Vzz holds 0.60 electrons, and the two across it 0.56 each on average. These counts move charge from anions to cations, so they compare only between sites with like neighbours, and to about 0.03 electron. In our tests an imbalance of under 0.2 electron followed the gradient poorly.", "At Sn, Se1, Se2 and Se3, a coarser mesh of k-points may change the gradient by up to a quarter, or by 0.04 × 10²¹ V/m² where it is small."]}, "run_times": {"this_property": ["r²SCAN+rVV10 single point with electric field gradients, 2 runs (10 atoms): 39 s (864 k-points) and 60 s (1,620 k-points) on 16 vCPUs (AMD EPYC).", "r²SCAN+rVV10 single point (10 atoms, 360 k-points): 30 s on 16 vCPUs (AMD EPYC).", "Together these used 34 vCPU-minutes."]}}